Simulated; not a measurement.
{"formula": "La2IrAl3", "space_group": "R-3m", "property": "electric field gradients and quadrupole couplings", "method": {"name": "r²SCAN", "program": "dft", "known_error": "These runs use's own PAW data, which differ from the ground state's."}, "notes": ["The gradients are for atoms at rest. Vzz is the tensor's principal value of largest size. A coupling is the size of eQVzz/h, for the isotope's tabulated quadrupole moment Q (Stone, IAEA, INDC(NDS)-0833, 2021).", "Spin–orbit coupling is left out, which can move the gradients at and beside Ir. In our tests it moved some heavy elements' by next to nothing, and Bi's in Bi₂Se₃ by over half."], "caution": "Some of these results are doubtful; see the notes after them.", "structure": {"cell": {"a": 5.61, "c": 13.676}, "sites": [["La", "6c", 0, 0, 0.3735], ["Ir", "3a", 0, 0, 0], ["Al", "9d", 0.5, 0, 0.5]], "relaxed_in": "r²SCAN", "starting_structure": "a calculated one from the Alexandria database"}, "values": {"sites": {"La": {"Vzz_1e21_V_per_m2": 5.8, "asymmetry": 0.0, "isotope": "139La", "quadrupole_coupling_size_MHz": 28.9, "highest_NQR_line_MHz": 6.19}, "Ir": {"Vzz_1e21_V_per_m2": 5.35, "asymmetry": 0.0, "Vzz_axis": "along c", "isotope": "191Ir", "quadrupole_coupling_size_MHz": 106, "highest_NQR_line_MHz": 52.8}, "Al": {"Vzz_1e21_V_per_m2": 1.22, "asymmetry": 0.58, "isotope": "27Al", "quadrupole_coupling_size_MHz": 4.34, "highest_NQR_line_MHz": 1.23}}}, "ground_state": {"method": "r²SCAN", "program": "dft", "energy_above_hull_meV_per_atom": 68, "magnetic_order": "none"}, "notes_on_the_results": {"notes": ["By Löwdin's projections in the DFT code, Ir's d orbitals hold 8.08 electrons, and dxy + dx²−y² − (dxz + dyz)/2 − dz² is +0.08, with z along the axis of Vzz. These counts move charge from anions to cations, so they compare only between sites with like neighbours, and to about 0.03 electron. A positive imbalance makes Vzz more positive, but uneven p orbitals, which aren't counted, often outweigh it.", "The gradient at Ir is less sure than the known error says.", "At La and Al, a coarser mesh of k-points may change the gradient by up to a quarter, or by 0.04 × 10²¹ V/m² where it is small.", "The remaining notes are on the crystal's structure and ground state.", "Another structure of this formula, one from Alexandria in space group P6_3/mmc, lies 48 meV per atom below the crystal."]}, "run_times": {"this_property": ["r²SCAN single point with electric field gradients (6 atoms, 15×15×15 k-mesh): 80 s on 4 vCPUs (Intel Xeon).", "r²SCAN single point with electric field gradients on a coarser k-mesh as a check (6 atoms, 12×12×12 k-mesh): 22 s on 4 vCPUs (Intel Xeon).", "r²SCAN single point (6 atoms, 9×9×9 k-mesh): 13 s on 4 vCPUs (Intel Xeon).", "Together these used 7.7 vCPU-minutes."]}}